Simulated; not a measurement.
{"material": "amorphous Hf₀.₇Ga₀.₃O₁.₈₅ on Ga₂AsP", "family": "amorphous insulators on silicon, germanium and other cubic channels", "design": {"channel": "Ga2AsP", "host": "Hf", "guest": "Ga", "share": 0.3, "nitrogen": 0}, "what": "one periodic stack of amorphous Hf₀.₇Ga₀.₃O₁.₈₅ and Ga₂AsP(001), with two interfaces", "formula": "Ga62Hf32As20O97P20", "method": "A stack is periodic, with two abrupt interfaces on Ga₂AsP(001), and has no native oxide, interlayer, hydrogen or fixed charge. Both of the channel's faces end in Ga. The insulator has just enough extra anions to take the electrons of the faces' cut bonds. The channel is an unstrained, ordered cell of eight atoms, and not a random alloy. The insulator was melted and quenched between the faces by the learned potential PET-MAD, with every mass set to 25 u, under restraints that keep the channel whole, its back bonds free of anions, the anions apart and the film unpolarised. Then r²SCAN relaxed it for up to about eight steps at one k-point, with the channel's inner planes held, and lined up the two sides by the potentials at their atoms. The insulator's edges are medians over 6 cells of the glass alone, which PET-MAD quenched and r²SCAN relaxed. They are from PBE0 with 1/ε∞ of exact exchange, in one snapshot of PET-MAD's zero-point and 300 K vibrations. The channel's edges are HSE06's at r²SCAN's lattice, with the valence edge raised as spin–orbit coupling raises r²SCAN's. The code is our DFT code, but for the channel's lattice and spin–orbit shift and the glass's ε∞, which are VASP's.", "check_against_measurements": {"summary": "This method failed its check, against internal photoemission from one group on 12 channels and photoemission from seven groups on silicon. Between channels, a change in the insulator's conduction edge over the channel's valence edge was 0.68 eV off (root mean square), where 0.5 was allowed and predicting no change gives 0.70. A change of insulator was 0.69 eV off for electrons, against 0.64, and 0.87 for holes, against 0.92. Without silica, both were about twice as far off as predicting no change. Against internal photoemission, the conduction edges of insulators other than silica lay 0.5 eV too low on silicon, on average, and 0.5 eV too high on germanium. Barriers for holes were 0.7 eV too high on average, and Al₂O₃'s and HfO₂'s on silicon 0.9 to 2.3 eV too high. Nine of the alloy channels weren't compared, SiGe among them. The channel's gap, which the barrier for electrons subtracts, is unchecked, as are the density, the permittivity and the bonds.", "properties": {}}, "caveats": ["The potential feels no long-range field, and it sets where the ions near the interface end up, and so the interface's dipole. Melting eight pairs again in r²SCAN moved their mean barriers by up to 0.7 eV, and the standard errors leave that out.", "A stack has a gap if r²SCAN gives it over 0.3 eV at its one k-point. The others are averaged in, and the mean is unsound if they are the majority.", "By our own rule, a cell is partly crystallised if its cations' strongest Bragg peak is over half a perfect crystal's. Glassy ones have 0.15 to 0.4 of it, and some lie between.", "The hybrid's gaps of these glasses can miss those of real films by about 2 eV either way. Silica's is 9.9 eV against a measured 8.9 (Afanas'ev and Stesmans, 2000)."], "this_stack": {"electron_barrier_ev": 1.551, "hole_barrier_ev": 2.602, "r2scan_gap_at_one_k_point_ev": 2.104}, "mean_of_all_stacks": {"electron_barrier_ev": 1.272, "hole_barrier_ev": 2.881, "percent_with_a_gap": 100.0}, "partly_crystallised": false, "strongest_bragg_peak_of_the_cations": 0.278, "mean_atom_of_the_channel_faces": {"bonds_to_insulator_anions": 2.0, "bonds_to_insulator_cations": 0.125, "bonds_along_the_face": 0.0, "share_with_under_four_bonds": 0.062}, "largest_force_left_ev_angstrom": 0.084, "quench_ps": 13.8, "structure_from_learned_potential": {"lattice_angstrom": [[11.115, 0.0, 0.0], [0.0, 11.115, 0.0], [0.0, 0.0, 31.535]], "sites_fractional": [["Ga", 0.0103, 0.0268, 0.4404], ["Ga", 0.2435, 0.2667, 0.4369], ["Ga", 0.9753, 0.4437, 0.4417], ["Ga", 0.2394, 0.7861, 0.443], ["Ga", 0.5411, 0.0372, 0.4473], ["Ga", 0.7402, 0.2568, 0.4409], ["Ga", 0.4513, 0.4914, 0.4468], ["Ga", 0.783, 0.7876, 0.4265], ["P", 0.1188, 0.3763, 0.3918], ["As", 0.3866, 0.1316, 0.4011], ["P", 0.1196, 0.8902, 0.3956], ["As", 0.3678, 0.6438, 0.3999], ["P", 0.6081, 0.3844, 0.4021], ["As", 0.8706, 0.1346, 0.3958], ["P", 0.6226, 0.8872, 0.3974], ["As", 0.8802, 0.6127, 0.4003], ["Ga", 0.0024, 0.2477, 0.3502], ["Ga", 0.2525, 0.006, 0.354], ["Ga", 0.0069, 0.749, 0.3536], ["Ga", 0.2474, 0.5095, 0.3531], ["Ga", 0.5066, 0.253, 0.3537], ["Ga", 0.7488, 0.0044, 0.3518], ["Ga", 0.5049, 0.7518, 0.3533], ["Ga", 0.7398, 0.4997, 0.3549], ["P", 0.125, 0.125, 0.3084], ["As", 0.375, 0.375, 0.3084], ["P", 0.125, 0.625, 0.3084], ["As", 0.375, 0.875, 0.3084], ["P", 0.625, 0.125, 0.3084], ["As", 0.875, 0.375, 0.3084], ["P", 0.625, 0.625, 0.3084], ["As", 0.875, 0.875, 0.3084], ["Ga", 0.0044, 0.0, 0.2644], ["Ga", 0.2456, 0.25, 0.2644], ["Ga", 0.0044, 0.5, 0.2644], ["Ga", 0.2456, 0.75, 0.2644], ["Ga", 0.5044, 0.0, 0.2644], ["Ga", 0.7456, 0.25, 0.2644], ["Ga", 0.5044, 0.5, 0.2644], ["Ga", 0.7456, 0.75, 0.2644], ["P", 0.125, 0.375, 0.2203], ["As", 0.375, 0.125, 0.2203], ["P", 0.125, 0.875, 0.2203], ["As", 0.375, 0.625, 0.2203], ["P", 0.625, 0.375, 0.2203], ["As", 0.875, 0.125, 0.2203], ["P", 0.625, 0.875, 0.2203], ["As", 0.875, 0.625, 0.2203], ["Ga", 0.0044, 0.25, 0.1762], ["Ga", 0.2456, 0.0, 0.1762], ["Ga", 0.0044, 0.75, 0.1762], ["Ga", 0.2456, 0.5, 0.1762], ["Ga", 0.5044, 0.25, 0.1762], ["Ga", 0.7456, 0.0, 0.1762], ["Ga", 0.5044, 0.75, 0.1762], ["Ga", 0.7456, 0.5, 0.1762], ["P", 0.125, 0.125, 0.1322], ["As", 0.375, 0.375, 0.1322], ["P", 0.125, 0.625, 0.1322], ["As", 0.375, 0.875, 0.1322], ["P", 0.625, 0.125, 0.1322], ["As", 0.875, 0.375, 0.1322], ["P", 0.625, 0.625, 0.1322], ["As", 0.875, 0.875, 0.1322], ["Ga", 0.006, 0.993, 0.0865], ["Ga", 0.2525, 0.246, 0.0886], ["Ga", 0.0142, 0.4933, 0.0886], ["Ga", 0.2535, 0.7465, 0.0855], ["Ga", 0.508, 0.9955, 0.0875], ["Ga", 0.7524, 0.2421, 0.0861], ["Ga", 0.5068, 0.4991, 0.085], ["Ga", 0.75, 0.7457, 0.0883], ["P", 0.1411, 0.3728, 0.0454], ["As", 0.3778, 0.1203, 0.0423], ["P", 0.1294, 0.8698, 0.0393], ["As", 0.3848, 0.626, 0.0384], ["P", 0.637, 0.3703, 0.0387], ["As", 0.8773, 0.1099, 0.0404], ["P", 0.633, 0.8706, 0.0451], ["As", 0.8826, 0.617, 0.0456], ["Ga", 0.0129, 0.2469, 0.0053], ["Ga", 0.2187, 0.0315, 0.9985], ["Ga", 0.0287, 0.7145, 0.9994], ["Ga", 0.2588, 0.495, 0.9947], ["Ga", 0.5318, 0.2209, 0.0005], ["Ga", 0.7441, 0.9818, 0.9946], ["Ga", 0.5193, 0.7582, 0.996], ["Ga", 0.794, 0.4662, 0.9983], ["O", 0.3016, 0.1395, 0.5354], ["Hf", 0.3393, 0.222, 0.6904], ["Hf", 0.543, 0.0342, 0.6359], ["Hf", 0.9441, 0.5697, 0.6942], ["O", 0.124, 0.7334, 0.8272], ["O", 0.5576, 0.3896, 0.8772], ["O", 0.6252, 0.8605, 0.6535], ["O", 0.9444, 0.1313, 0.9162], ["Hf", 0.7752, 0.7454, 0.8196], ["Hf", 0.4265, 0.5803, 0.5531], ["O", 0.8752, 0.2132, 0.6535], ["O", 0.7713, 0.9397, 0.5354], ["O", 0.8664, 0.8006, 0.8742], ["O", 0.74, 0.6292, 0.6949], ["O", 0.0842, 0.3476, 0.906], ["Ga", 0.8388, 0.0455, 0.6556], ["O", 0.2394, 0.5794, 0.5483], ["O", 0.945, 0.597, 0.6331], ["O", 0.2585, 0.5264, 0.8606], ["O", 0.3021, 0.381, 0.7231], ["O", 0.6732, 0.3583, 0.7002], ["O", 0.6375, 0.1005, 0.9773], ["O", 0.7065, 0.4129, 0.6142], ["O", 0.9065, 0.6246, 0.8024], ["Hf", 0.3779, 0.2427, 0.5841], ["O", 0.8573, 0.3295, 0.8258], ["Hf", 0.0023, 0.4821, 0.9343], ["O", 0.8979, 0.8487, 0.7858], ["O", 0.506, 0.0053, 0.8903], ["Ga", 0.4205, 0.3539, 0.912], ["O", 0.329, 0.75, 0.7789], ["O", 0.861, 0.4634, 0.742], ["Ga", 0.5909, 0.115, 0.9209], ["O", 0.9598, 0.7384, 0.7099], ["Hf", 0.8431, 0.0158, 0.7703], ["O", 0.4376, 0.0403, 0.7002], ["Ga", 0.4732, 0.6687, 0.7651], ["O", 0.2949, 0.3211, 0.8024], ["O", 0.0196, 0.3149, 0.5842], ["O", 0.2783, 0.0165, 0.8625], ["O", 0.4492, 0.5731, 0.8163], ["O", 0.2598, 0.8937, 0.4897], ["O", 0.9917, 0.1334, 0.7635], ["O", 0.8204, 0.4976, 0.5423], ["O", 0.3048, 0.4088, 0.4668], ["O", 0.8855, 0.0757, 0.8305], ["Hf", 0.7781, 0.7097, 0.9263], ["Hf", 0.1887, 0.7657, 0.5409], ["O", 0.7149, 0.1568, 0.7788], ["O", 0.8868, 0.9093, 0.6282], ["O", 0.9196, 0.3639, 0.9791], ["Hf", 0.1836, 0.3721, 0.8528], ["O", 0.3115, 0.2627, 0.8806], ["O", 0.493, 0.2349, 0.9432], ["O", 0.7037, 0.099, 0.6101], ["O", 0.1389, 0.8896, 0.7551], ["Ga", 0.9227, 0.4622, 0.7964], ["O", 0.911, 0.0029, 0.7086], ["Ga", 0.196, 0.5129, 0.4966], ["O", 0.4832, 0.2513, 0.7316], ["O", 0.0511, 0.4382, 0.4948], ["O", 0.8899, 0.8729, 0.4558], ["O", 0.1976, 0.9501, 0.5595], ["Hf", 0.8583, 0.0024, 0.8881], ["Hf", 0.9486, 0.7589, 0.6073], ["O", 0.6962, 0.9091, 0.8322], ["Hf", 0.401, 0.9618, 0.5477], ["Hf", 0.6769, 0.259, 0.831], ["Ga", 0.6337, 0.7853, 0.5994], ["Ga", 0.9105, 0.8931, 0.5139], ["Ga", 0.5365, 0.9248, 0.8388], ["O", 0.0736, 0.0712, 0.6456], ["O", 0.4402, 0.7999, 0.8585], ["O", 0.363, 0.0088, 0.6143], ["Ga", 0.584, 0.5274, 0.8472], ["O", 0.3493, 0.4489, 0.9506], ["O", 0.6407, 0.6996, 0.9628], ["O", 0.122, 0.1571, 0.9745], ["O", 0.5143, 0.9773, 0.4995], ["O", 0.1236, 0.1842, 0.8437], ["O", 0.2324, 0.9359, 0.6875], ["Ga", 0.7301, 0.5507, 0.5859], ["O", 0.1373, 0.7822, 0.6095], ["O", 0.5696, 0.6308, 0.5888], ["O", 0.016, 0.0169, 0.5002], ["O", 0.7056, 0.1499, 0.8812], ["O", 0.2536, 0.2568, 0.6315], ["O", 0.4876, 0.5644, 0.4964], ["Ga", 0.9817, 0.2106, 0.8148], ["Hf", 0.0528, 0.7605, 0.8872], ["Hf", 0.2995, 0.6889, 0.841], ["O", 0.8202, 0.5376, 0.9444], ["O", 0.4158, 0.4059, 0.568], ["O", 0.0705, 0.3803, 0.7932], ["Hf", 0.091, 0.0436, 0.7185], ["O", 0.3701, 0.7733, 0.5549], ["O", 0.235, 0.7619, 0.8985], ["Hf", 0.3253, 0.1382, 0.8209], ["O", 0.5023, 0.2174, 0.812], ["O", 0.6557, 0.1426, 0.4715], ["O", 0.6914, 0.6406, 0.8669], ["O", 0.2353, 0.9975, 0.9421], ["Hf", 0.5721, 0.0934, 0.7434], ["O", 0.17, 0.6747, 0.4797], ["O", 0.6646, 0.1013, 0.6859], ["O", 0.6345, 0.4248, 0.7975], ["O", 0.4866, 0.2226, 0.6419], ["O", 0.959, 0.7464, 0.9477], ["O", 0.4824, 0.7914, 0.7221], ["O", 0.0496, 0.4067, 0.684], ["O", 0.997, 0.7796, 0.5435], ["O", 0.0403, 0.947, 0.8889], ["Hf", 0.0569, 0.2633, 0.6428], ["O", 0.4966, 0.5252, 0.7357], ["Hf", 0.4394, 0.3798, 0.7728], ["O", 0.1504, 0.1432, 0.4585], ["Hf", 0.1923, 0.9496, 0.6258], ["O", 0.8619, 0.3436, 0.4665], ["Hf", 0.329, 0.9119, 0.7431], ["O", 0.5116, 0.1283, 0.5671], ["O", 0.6512, 0.6887, 0.773], ["O", 0.2662, 0.0803, 0.7625], ["Hf", 0.6966, 0.2702, 0.6476], ["Hf", 0.1199, 0.1087, 0.9065], ["O", 0.4281, 0.8534, 0.9632], ["O", 0.4637, 0.9895, 0.7894], ["O", 0.0014, 0.585, 0.8846], ["O", 0.793, 0.2194, 0.5389], ["Ga", 0.1409, 0.4104, 0.7353], ["Hf", 0.0425, 0.739, 0.7669], ["O", 0.1148, 0.575, 0.9746], ["Hf", 0.6576, 0.79, 0.7106], ["Hf", 0.3563, 0.8995, 0.9098], ["Ga", 0.18, 0.0517, 0.5082], ["O", 0.7727, 0.9165, 0.9408], ["O", 0.1589, 0.2053, 0.7027], ["O", 0.5596, 0.9187, 0.58], ["O", 0.6886, 0.9386, 0.7434], ["Hf", 0.9093, 0.3528, 0.5351], ["O", 0.0942, 0.574, 0.7403], ["Hf", 0.6778, 0.0856, 0.5404], ["Hf", 0.6829, 0.4978, 0.7349], ["O", 0.7769, 0.7126, 0.5888]]}, "structure_after_r2scan": {"lattice_angstrom": [[11.115, 0.0, 0.0], [0.0, 11.115, 0.0], [0.0, 0.0, 31.535]], "sites_fractional": [["Ga", 0.0124, 0.0263, 0.4407], ["Ga", 0.2422, 0.2628, 0.4368], ["Ga", 0.9734, 0.444, 0.442], ["Ga", 0.2398, 0.7824, 0.4424], ["Ga", 0.5406, 0.0333, 0.4476], ["Ga", 0.7384, 0.2548, 0.4413], ["Ga", 0.4512, 0.4876, 0.4464], ["Ga", 0.78, 0.7842, 0.4266], ["P", 0.1175, 0.3749, 0.3922], ["As", 0.3861, 0.1295, 0.4015], ["P", 0.1189, 0.8886, 0.3955], ["As", 0.3679, 0.6412, 0.3996], ["P", 0.6067, 0.3824, 0.4021], ["As", 0.8703, 0.1327, 0.3966], ["P", 0.6217, 0.8857, 0.3971], ["As", 0.879, 0.6112, 0.4], ["Ga", 0.0012, 0.2465, 0.3504], ["Ga", 0.2516, 0.0053, 0.3541], ["Ga", 0.0058, 0.7483, 0.3537], ["Ga", 0.246, 0.5079, 0.3533], ["Ga", 0.5055, 0.2514, 0.3537], ["Ga", 0.7483, 0.0035, 0.352], ["Ga", 0.5046, 0.7505, 0.3531], ["Ga", 0.7384, 0.4983, 0.3548], ["P", 0.125, 0.125, 0.3084], ["As", 0.375, 0.375, 0.3084], ["P", 0.125, 0.625, 0.3084], ["As", 0.375, 0.875, 0.3084], ["P", 0.625, 0.125, 0.3084], ["As", 0.875, 0.375, 0.3084], ["P", 0.625, 0.625, 0.3084], ["As", 0.875, 0.875, 0.3084], ["Ga", 0.0044, 0.0, 0.2644], ["Ga", 0.2456, 0.25, 0.2644], ["Ga", 0.0044, 0.5, 0.2644], ["Ga", 0.2456, 0.75, 0.2644], ["Ga", 0.5044, 0.0, 0.2644], ["Ga", 0.7456, 0.25, 0.2644], ["Ga", 0.5044, 0.5, 0.2644], ["Ga", 0.7456, 0.75, 0.2644], ["P", 0.125, 0.375, 0.2203], ["As", 0.375, 0.125, 0.2203], ["P", 0.125, 0.875, 0.2203], ["As", 0.375, 0.625, 0.2203], ["P", 0.625, 0.375, 0.2203], ["As", 0.875, 0.125, 0.2203], ["P", 0.625, 0.875, 0.2203], ["As", 0.875, 0.625, 0.2203], ["Ga", 0.0044, 0.25, 0.1762], ["Ga", 0.2456, 0.0, 0.1762], ["Ga", 0.0044, 0.75, 0.1762], ["Ga", 0.2456, 0.5, 0.1762], ["Ga", 0.5044, 0.25, 0.1762], ["Ga", 0.7456, 0.0, 0.1762], ["Ga", 0.5044, 0.75, 0.1762], ["Ga", 0.7456, 0.5, 0.1762], ["P", 0.125, 0.125, 0.1322], ["As", 0.375, 0.375, 0.1322], ["P", 0.125, 0.625, 0.1322], ["As", 0.375, 0.875, 0.1322], ["P", 0.625, 0.125, 0.1322], ["As", 0.875, 0.375, 0.1322], ["P", 0.625, 0.625, 0.1322], ["As", 0.875, 0.875, 0.1322], ["Ga", 0.0021, 0.9958, 0.0869], ["Ga", 0.2509, 0.2463, 0.089], ["Ga", 0.01, 0.4972, 0.0884], ["Ga", 0.25, 0.7477, 0.0866], ["Ga", 0.5053, 0.9981, 0.0878], ["Ga", 0.7494, 0.243, 0.0863], ["Ga", 0.5049, 0.5011, 0.0855], ["Ga", 0.7467, 0.7476, 0.0882], ["P", 0.1373, 0.3734, 0.0467], ["As", 0.3729, 0.1198, 0.0424], ["P", 0.1226, 0.8688, 0.041], ["As", 0.3803, 0.6288, 0.0405], ["P", 0.6301, 0.3695, 0.0396], ["As", 0.8714, 0.1111, 0.0404], ["P", 0.6259, 0.8712, 0.0454], ["As", 0.8751, 0.6185, 0.0445], ["Ga", 0.0072, 0.2511, 0.0066], ["Ga", 0.2098, 0.0294, 0.0011], ["Ga", 0.0258, 0.7142, 0.9994], ["Ga", 0.2558, 0.4946, 0.9982], ["Ga", 0.5244, 0.222, 0.0005], ["Ga", 0.736, 0.9821, 0.9951], ["Ga", 0.5073, 0.7612, 0.9964], ["Ga", 0.7817, 0.4658, 0.9984], ["O", 0.2956, 0.1379, 0.5361], ["Hf", 0.3389, 0.2265, 0.6892], ["Hf", 0.542, 0.0297, 0.6347], ["Hf", 0.9158, 0.5713, 0.6971], ["O", 0.1155, 0.7229, 0.825], ["O", 0.5471, 0.3923, 0.8788], ["O", 0.6289, 0.855, 0.6548], ["O", 0.9289, 0.1226, 0.9184], ["Hf", 0.7585, 0.7499, 0.8204], ["Hf", 0.4259, 0.5768, 0.5523], ["O", 0.8854, 0.2011, 0.656], ["O", 0.7748, 0.9386, 0.5377], ["O", 0.8555, 0.7897, 0.876], ["O", 0.7174, 0.6049, 0.691], ["O", 0.08, 0.3525, 0.9169], ["Ga", 0.9167, 0.0368, 0.6553], ["O", 0.2396, 0.5737, 0.548], ["O", 0.9552, 0.6002, 0.6382], ["O", 0.272, 0.5289, 0.867], ["O", 0.2804, 0.3826, 0.7267], ["O", 0.6723, 0.3337, 0.7023], ["O", 0.627, 0.098, 0.9771], ["O", 0.7182, 0.4031, 0.6185], ["O", 0.8937, 0.6321, 0.8076], ["Hf", 0.3749, 0.2413, 0.5835], ["O", 0.8392, 0.3353, 0.8298], ["Hf", 0.9935, 0.4927, 0.939], ["O", 0.889, 0.8627, 0.7928], ["O", 0.4836, 0.0134, 0.8893], ["Ga", 0.4085, 0.3622, 0.9141], ["O", 0.325, 0.7461, 0.7772], ["O", 0.8412, 0.4672, 0.7468], ["Ga", 0.5746, 0.1162, 0.9213], ["O", 0.8852, 0.738, 0.7207], ["Hf", 0.8362, 0.0252, 0.771], ["O", 0.4168, 0.0477, 0.7032], ["Ga", 0.4704, 0.67, 0.7618], ["O", 0.2711, 0.3379, 0.8081], ["O", 0.0099, 0.3263, 0.5857], ["O", 0.2518, 0.0327, 0.8696], ["O", 0.44, 0.5745, 0.8143], ["O", 0.259, 0.8896, 0.4892], ["O", 0.9836, 0.1522, 0.7689], ["O", 0.8085, 0.4943, 0.543], ["O", 0.3046, 0.4044, 0.4664], ["O", 0.8713, 0.0764, 0.8327], ["Hf", 0.7601, 0.7042, 0.9268], ["Hf", 0.191, 0.7613, 0.5398], ["O", 0.6961, 0.1555, 0.782], ["O", 0.9053, 0.892, 0.6316], ["O", 0.9126, 0.3693, 0.982], ["Hf", 0.1556, 0.4004, 0.8601], ["O", 0.2912, 0.2774, 0.8854], ["O", 0.4802, 0.237, 0.9441], ["O", 0.6927, 0.1046, 0.6075], ["O", 0.1339, 0.8812, 0.7583], ["Ga", 0.903, 0.4696, 0.8009], ["O", 0.9323, 0.0037, 0.7133], ["Ga", 0.1958, 0.5082, 0.4961], ["O", 0.4684, 0.2534, 0.7361], ["O", 0.0482, 0.4374, 0.4954], ["O", 0.8857, 0.8711, 0.4555], ["O", 0.2005, 0.943, 0.5593], ["Hf", 0.8474, 0.9914, 0.889], ["Hf", 0.952, 0.7461, 0.604], ["O", 0.6844, 0.9088, 0.8401], ["Hf", 0.4004, 0.956, 0.5479], ["Hf", 0.6545, 0.2604, 0.8336], ["Ga", 0.632, 0.7773, 0.6017], ["Ga", 0.9093, 0.8887, 0.5131], ["Ga", 0.5235, 0.9306, 0.8391], ["O", 0.0703, 0.0776, 0.6307], ["O", 0.4231, 0.807, 0.8577], ["O", 0.3605, 0.9953, 0.6159], ["Ga", 0.5703, 0.5266, 0.8467], ["O", 0.3589, 0.4552, 0.9571], ["O", 0.6265, 0.694, 0.9645], ["O", 0.1145, 0.1557, 0.9771], ["O", 0.5154, 0.9717, 0.4997], ["O", 0.1022, 0.2059, 0.8502], ["O", 0.2174, 0.9381, 0.6902], ["Ga", 0.7208, 0.5404, 0.5885], ["O", 0.1398, 0.7749, 0.6081], ["O", 0.566, 0.6224, 0.5904], ["O", 0.0159, 0.0114, 0.5004], ["O", 0.6895, 0.151, 0.8823], ["O", 0.2485, 0.2726, 0.6302], ["O", 0.488, 0.562, 0.4958], ["Ga", 0.9593, 0.2161, 0.8222], ["Hf", 0.0419, 0.7521, 0.8841], ["Hf", 0.2938, 0.6876, 0.84], ["O", 0.8052, 0.5328, 0.9431], ["O", 0.4197, 0.4012, 0.5666], ["O", 0.0586, 0.4099, 0.7968], ["Hf", 0.1033, 0.0539, 0.7345], ["O", 0.3718, 0.7665, 0.554], ["O", 0.2208, 0.7635, 0.8966], ["Hf", 0.3009, 0.1632, 0.8303], ["O", 0.4765, 0.2216, 0.8184], ["O", 0.6522, 0.1411, 0.4717], ["O", 0.6749, 0.6418, 0.8671], ["O", 0.2128, 0.9845, 0.9458], ["Hf", 0.5636, 0.0908, 0.7418], ["O", 0.1732, 0.6696, 0.479], ["O", 0.6436, 0.099, 0.6852], ["O", 0.6169, 0.4216, 0.7979], ["O", 0.4723, 0.2156, 0.6412], ["O", 0.957, 0.7147, 0.9446], ["O", 0.4889, 0.7956, 0.7218], ["O", 0.0332, 0.401, 0.6887], ["O", 0.9974, 0.771, 0.5407], ["O", 0.0258, 0.9379, 0.8898], ["Hf", 0.0623, 0.2723, 0.6417], ["O", 0.482, 0.5206, 0.735], ["Hf", 0.4153, 0.384, 0.7756], ["O", 0.1489, 0.14, 0.4588], ["Hf", 0.1906, 0.9427, 0.6271], ["O", 0.8578, 0.3461, 0.4664], ["Hf", 0.3302, 0.9077, 0.7436], ["O", 0.5036, 0.1188, 0.5667], ["O", 0.6466, 0.6871, 0.7723], ["O", 0.254, 0.0758, 0.7728], ["Hf", 0.7113, 0.2516, 0.6484], ["Hf", 0.1053, 0.108, 0.9108], ["O", 0.4191, 0.8557, 0.962], ["O", 0.4681, 0.9783, 0.7859], ["O", 0.0255, 0.5567, 0.8808], ["O", 0.7922, 0.2163, 0.5378], ["Ga", 0.1227, 0.4283, 0.7384], ["Hf", 0.0194, 0.7472, 0.7688], ["O", 0.1148, 0.5766, 0.9787], ["Hf", 0.6766, 0.7831, 0.7109], ["Hf", 0.3377, 0.9025, 0.9102], ["Ga", 0.1784, 0.0471, 0.5089], ["O", 0.7689, 0.9051, 0.9434], ["O", 0.1637, 0.1853, 0.6981], ["O", 0.5591, 0.9101, 0.5807], ["O", 0.6931, 0.9394, 0.7434], ["Hf", 0.9028, 0.3536, 0.5346], ["O", 0.0695, 0.5933, 0.7364], ["Hf", 0.6758, 0.0821, 0.5405], ["Hf", 0.6632, 0.4783, 0.7331], ["O", 0.7755, 0.7018, 0.5926]]}, "definitions": "The barrier for holes is the channel's valence edge less the insulator's, and that for electrons is the insulator's conduction edge less the channel's. By our own rule, the glass's valence edge passes over one filled level for every 20 anions, which in oxides usually puts it 0.2 to 0.7 eV under the highest, and with nitrogen can put it further. Its conduction edge passes over up to as many empty levels that are spread over fewer than ten atoms.", "run_times": ["r²SCAN and HSE06 on the channel's crystal in our DFT code (8 atoms): 49 s on 16 vCPUs (AMD EPYC).", "melt, quench and vibrations of the glass with PET-MAD, 6 runs (114 atoms): 1,248 to 3,515 s each on 4 vCPUs (AMD EPYC, Intel Xeon).", "r²SCAN relaxation of the glass in our DFT code, 6 runs (114 atoms): 141 to 385 s each on 16 vCPUs (AMD EPYC).", "levels of the glass in our DFT code, once with HSE06 and twice with dielectric-dependent PBE0, 6 runs (114 atoms): 635 to 1,113 s each on 16 vCPUs (AMD EPYC, Intel Xeon).", "melt and quench of the insulator on the channel with PET-MAD, 10 runs (231 atoms): 553 to 1,708 s each on 16 vCPUs (AMD EPYC, Intel Xeon).", "r²SCAN relaxation of the stack in our DFT code, 10 runs (231 atoms): 288 to 601 s each on 16 vCPUs (AMD EPYC, Intel Xeon)."]}